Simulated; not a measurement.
{"formula": "SrCuZnGe2", "space_group": "I-4m2", "property": "optical response and colour of a metal", "method": {"name": "r²SCAN", "program": "dft", "known_error": "In our tests on 21 metals, its reflectance near 633 nm missed the measured one by 4 percentage points in the median, but by 19 to 28 in copper, TiN and AuAl₂, and in an earlier test by 38 in VN."}, "notes": ["The spectrum is that of independent particles, without local fields or spin–orbit coupling. The free electrons' damping isn't calculated, but taken as 0.1 eV. The transitions between bands are smeared by 0.1 eV, and their lifetimes, which would smooth peaks and dips, are left out.", "A reflectance is a flat surface's at normal incidence, and the colour is that of its mirror reflection in daylight. They and ε are means over polarisations. The film is free-standing and has that mean ε, and the sunlight is AM1.5G. The sphere is far smaller than the wavelength, and a value for a range is a mean over photon energy. The dip is the lowest clear local minimum from 390 to 750 nm, and its place is only rough.", "r²SCAN puts the filled d bands of Cu too high, so any transitions from them begin too low, in a true metal by some tenths of an eV.", "The lowest plasmon is taken as the first energy at which ε₁ rises through zero with an ε₂ under 2, or under 5 if that zero is sharp. The strongest peak of energy loss can lie far higher. Over 8 eV ε₁ often grazes zero, so the plasmon can be many eV wide, and another zero could have counted. Its energy hasn't been tested against measurement."], "values": {"unscreened_plasma_energy_of_free_electrons_eV": 4.73, "least_unscreened_plasma_energy_over_polarisations_eV": 4.11, "polarisation_of_plasmon_and_onset": "across c", "lowest_plasmon_eV": 14.11, "interband_onset_eV": null, "reflectance_percent": {"450 nm": 50, "550 nm": 46, "633 nm": 42, "650 nm": 42}, "permittivity_at_633_nm": {"ε1": 4.2, "ε2": 15}, "dip_in_reflectance": {"wavelength_nm": 690, "reflectance_percent": 42}, "interband_ε2": {"0.5 eV": 12, "0.75 eV": 15, "1 eV": 9.7, "1.25 eV": 9.6, "1.5 eV": 19, "2 eV": 15, "3 eV": 17, "5 eV": 8.4}, "colour_CIELAB": {"L*": 73, "a*": 1, "b*": -5, "C*": 5}, "sunlight_absorbed_by_an_opaque_piece_percent": 49, "daylight_through_a_10_nm_film_percent": 30, "width_of_hyperbolic_range_eV": 0.0, "absorption_of_a_small_sphere_in_water_um2_per_um3": {"400 to 700 nm": 12, "700 to 1350 nm": 9.3}, "mean_interband_ε2_from_800_to_2500_nm": 13}, "structure": {"cell": {"a": 4.257, "c": 10.572}, "sites": [["Sr", "2a", 0, 0, 0], ["Cu", "2c", 0, 0.5, 0.25], ["Zn", "2d", 0, 0.5, 0.75], ["Ge", "4e", 0, 0, 0.3796]], "relaxed_in": "r²SCAN", "starting_structure": "a calculated one from the Alexandria database"}, "ground_state": {"method": "r²SCAN", "program": "dft", "energy_above_hull_meV_per_atom": 0, "magnetic_order": "none"}, "notes_on_the_results": {"notes": ["The free electrons' plasma energy is 4.73 eV (5.0 across c and 4.1 along c). The plasmon is given for light polarised across c, where the crystal conducts best. That polarisation's ε₁ first rises through zero at 1.34 eV, but with an ε₂ of 7.3 that is too damped to count as a plasmon. The lowest zero that is sharp, or has little loss, is the plasmon at 14.11 eV.", "Up to 8 eV, the mean ε₂ of the transitions between bands has local peaks of 15 at 0.7 eV, 19 at 1.6 eV and 17 at 2.9 eV. For light polarised across c, the ε₂ of the transitions between bands is already over 1 at 0.3 eV, the lowest energy that is looked at, so no onset is given. A clear window, in which it stays under 1 just above the plasmon, is looked for only where the plasmon lies under 5 eV.", "At 633 nm, by axis, ε is 7.8 + 8.0i across c and −2.8 + 30i along c. Depending on the polarisation, it reflects 33% across c and 61% along c, a contrast of 29 points by the unrounded values.", "Between 0.5 and 5 eV, a small sphere of it in water absorbs with its most prominent peak at 1.26 eV, where its cross-section for each volume is 13 μm² per μm³ and ε is −2.5 + 7.2i for the polarisation that absorbs most. By 5 eV that cross-section has risen further, to 63. The sphere's plasmon needs ε₁ near −3.5 and a small ε₂.", "From 1.80 eV to 3.73 eV, ε₁ is negative for one polarisation and positive for another, and that is the widest of several such stretches. But to count as hyperbolic it has to be larger in size than ε₂ in both, and no such range is 0.05 eV wide. Within that stretch it comes nearest at 2.72 eV, where ε is 10 + 17i across c and −5.4 + 16i along c."]}, "run_times": {"this_property": ["r²SCAN single point with independent-particle optics (5 atoms, 600 k-points, 69 bands, k·p interpolation between the k-points): 53 s on 4 vCPUs (AMD EPYC)."]}}